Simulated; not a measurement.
{"fragment": "Al", "formula": "Al", "covered_by": "Al*, 21 in the cell, or 15.3 a nm²", "face": "γ-TiAl(110)", "about": "Part of a network of reactions for the thermal atomic layer deposition of TiAl on itself. The slab was cut from the crystal at rev-vdW-DF2's lattice (a = 2.808, c = 4.064 Å), and is 8.4 Å thick, with its lowest 57% of atoms held and Al outermost. Its indices are those of the usual four-atom cell, whose a is √2 times that one. In rev-vdW-DF2 it had the lowest surface energy, by only 1 to 3%, of 8 endings of 5 low-index faces that aren't polar, each in its smallest cell, at chemical potentials midway between those of the film's equilibria with its two neighbouring solids. In rev-vdW-DF2's tests of this slab with Cl, CO and an adatom, a finer k-mesh than the energies' moved an energy of adsorption by up to 0.02 eV (1.3%), a wider cell (where the site was the same) by 0.02 eV (1.4%), and more held layers by 0.09 eV (6.0%), where the percentages are of those energies' mean size. The film is taken to be this form of the crystal, though it may grow in another, or be amorphous. The clean slab has no moment in rev-vdW-DF2, but r²SCAN+rVV10 has a magnetic state that is 5 meV an atom lower, which isn't used.", "method": "Plane-wave PAW DFT in our DFT code. rev-vdW-DF2 made the structures and vibrations, from starts that learned potentials proposed, and r²SCAN+rVV10, optB88-vdW and RPBE are single points on those structures. optB88-vdW is close kin to rev-vdW-DF2, so their agreement shows little. RPBE has no dispersion, so it binds large fragments too weakly, to the slab and to each other. A star marks what is adsorbed. Energies are electronic, with no zero-point energy unless they say so. PET-MAD ran with D3 dispersion. The slab is Al48Ti36, with its lowest 48 atoms held, in a cell of 1.37 nm² by 25 Å, with a dipole correction. Its k-mesh is 2×2 shifted for structures and 3×3 for energies, which are extrapolated from a Gaussian smearing of 0.2 eV. Each energy had a search for lower electronic states. rev-vdW-DF2's also tested for a magnet, and the other methods have spin only where it found one. In a bond or a structure the slab's atoms are marked (s) and the layer's (l), and z is from the slab's highest atom under the layer alone. Atoms count as bonded within 1.22 times the sum of their covalent radii plus 0.1 Å, and hollows of different stacking aren't told apart. Wavenumbers are with the slab held still, so by the reduced mass the stretch of a bond to one of its atoms is too low, by up to about half where that atom is much the lighter. The layer is held still too, so the stretch of a heavy atom's bond to one of its light atoms can be several times too low. The layer serves as the surface. Its atoms stay near their places in the lowest arrangement found in which all touch the slab, and none of the slab's moves by over about 1.8 Å. Each energy is taken against that layer alone. Whatever the equation names is added to the whole layer. Whether such a layer would form, or last at a process's temperature, isn't tested here.", "the_layer_alone_in_rev-vdW-DF2": {"copies_by_their_bonds": {"Al to 4 Al and 1 Ti": 12, "Al to 1 Al": 9}, "contacts_of_bonding_length_between_copies": {"Al–Al": 56}}, "known_errors": ["Against 9 binding energies of H, O and small molecules on Ru, Rh and Ir, derived from measurements, the mean absolute error was 0.33 eV (29% of the mean size) in rev-vdW-DF2, 0.49 (43%) in r²SCAN+rVV10, 0.33 (29%) in optB88-vdW and 0.29 (25%) in RPBE. In rev-vdW-DF2, all of them were too strong. RPBE's error is mostly that of NH₃ and two alkanes, which it binds too weakly or not at all. In rev-vdW-DF2, 7 differences between them of over 0.2 eV (0.61 on average) were 25% off, and 100% had the right sign. So rev-vdW-DF2 missed our pass mark (0.2 eV and 25%, with differences under 50% off and 85% right in sign). Trends between faces are barely tested. No measured case had a halogen, a precursor or a large ligand, or was on Mo or a compound.", "That check is of clean faces. Among spectators only two values were checked, water's binding among O on Ru and CO's barrier to burning among O on Rh (with 0.44 of a layer, against the measured 0.5), and the mean absolute error was 0.18 eV (20% of the mean size) in rev-vdW-DF2, 0.33 (37%) in r²SCAN+rVV10, 0.18 (21%) in optB88-vdW and 0.27 (30%) in RPBE. These are too few for a pass.", "A lower arrangement may exist. A fragment that is no step's reactant has seldom had such a start.", "Of 161 random states and tops on covered faces, a search twice as long from another seed found one lower by over 0.1 eV for 29 (18%), by 1.12 eV at most, and only a higher one for 25. It found one for 1 of the 2 that had none.", "In 14 random cases with no spin in the narrower cells, VASP's r²SCAN+rVV10 gave the saddles' heights over their two ends within 0.008 eV of this program's on average (1.0% of their mean size), and 0.04 eV at worst."], "search": "The learned potential PET-MAD relaxed 32 starts. Another learned potential relaxed the lowest again, with more starts. DFT relaxed 3 of the proposed structures.", "reaction": "Al(solid) → Al*", "its_energy_eV": {"covered": {"rev-vdW-DF2": -0.07, "r²SCAN+rVV10": -0.05, "optB88-vdW": -0.07, "RPBE": -0.04, "range": "0.03 eV, of values near zero (0.02 eV without RPBE)", "signs": "agree"}, "clean": {"rev-vdW-DF2": 0.23, "r²SCAN+rVV10": 0.3, "optB88-vdW": 0.2, "RPBE": 0.3}}, "rise_from_the_clean_face_eV": {"rev-vdW-DF2": -0.3, "r²SCAN+rVV10": -0.35, "optB88-vdW": -0.27, "RPBE": -0.33, "range": "0.08 eV, 26% of their mean size (0.08 eV without RPBE)", "signs": "agree"}, "in_rev-vdW-DF2": {"bonded": "Al to 6 Al", "bonded_on_the_clean_face": "Al to 4 Al and 1 Ti", "bonds_to_the_slab_Å": {"Al1–Al(l)": [2.69, 2.79, 2.82, 2.9, 2.9], "Al1–Al(s)": [2.87]}, "bader_charge_e": -0.05, "work_function_eV": {"the_layer_alone": 4.4, "with_it": 4.41}, "wavenumbers_cm-1": "158 168 188", "structure_Å": "Al1 0.00 0.00 2.78; Al(s) 0.03 -0.19 -0.09; Al(l) 0.01 2.68 2.85; Al(l) -1.96 -1.68 1.46; Al(l) 2.01 -1.62 1.45; Al(l) 2.07 1.26 1.32; Al(l) -2.02 1.19 1.26"}, "run_times": ["a search for a fragment's layers with the learned potential PET-MAD (114 atoms): 3,559 s on 16 vCPUs (AMD EPYC).", "anneals by molecular dynamics, and relaxations with a learned potential, and not DFT (105 atoms): 98 s on one shared H100.", "relaxations with a learned potential, and not DFT, 2 runs (105 to 106 atoms): 1 to 5 s each on one shared H100.", "rev-vdW-DF2 relaxation of a slab in our DFT code, 7 runs (105 to 106 atoms): 56 to 222 s each on 16 vCPUs (AMD EPYC, Intel Xeon).", "rev-vdW-DF2 single point on a slab in our DFT code, with a search for lower electronic states, 3 runs (105 to 106 atoms): 73 to 595 s each on 16 vCPUs (AMD EPYC, Intel Xeon).", "a search for a fragment's poses with the learned potential PET-MAD (106 atoms): 180 s on 16 vCPUs (AMD EPYC).", "r²SCAN+rVV10 single point on a slab in our DFT code, with a search for lower electronic states, 2 runs (105 to 106 atoms): 153 to 165 s each on 16 vCPUs (AMD EPYC).", "optB88-vdW single point on a slab in our DFT code, with a search for lower electronic states, 2 runs (105 to 106 atoms): 53 to 62 s each on 16 vCPUs (AMD EPYC, Intel Xeon).", "RPBE single point on a slab in our DFT code, with a search for lower electronic states, 2 runs (105 to 106 atoms): 49 to 57 s each on 16 vCPUs (AMD EPYC).", "rev-vdW-DF2 force constants of an adsorbate by finite differences in our DFT code (106 atoms): 85 s on 16 vCPUs (AMD EPYC)."]}